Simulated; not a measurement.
{"formula": "Sc2CuAu3", "space_group": "P4mm", "property": "Mössbauer parameters", "of": {"nucleus": "197Au"}, "method": {"name": "r²SCAN", "program": "dft", "known_error": "Those of linear gold(I) were 11 to 38% too small, and those of square-planar gold(III) up to 1.9 mm/s off, most of all where the measured one is near zero."}, "notes": ["Spin–orbit coupling is left out, which can move the gradients at and beside Au. In our tests it moved some heavy elements' by next to nothing, and Bi's in Bi₂Se₃ by over half.", "The line was fitted to shifts from −1.47 to +2.45 mm/s, so one outside that range may be further off."], "structure": {"cell": {"a": 3.489, "c": 8.633}, "sites": [["Sc", "1a", 0, 0, 0], ["Sc", "1b", 0.5, 0.5, 0.4942], ["Cu", "1a", 0, 0, 0.3269], ["Au", "1a", 0, 0, 0.647], ["Au", "1b", 0.5, 0.5, 0.1747], ["Au", "1b", 0.5, 0.5, 0.8363]], "relaxed_in": "r²SCAN", "starting_structure": "a calculated one from the Open Quantum Materials Database"}, "values": {"sites": {"Au1": {"isomer_shift_mm_per_s": null, "quadrupole_splitting_mm_per_s": -2.44, "Vzz_1e21_V_per_m2": -23.0, "asymmetry": 0, "Vzz_axis": "along c (along its bonds to Cu and Sc)"}, "Au2": {"isomer_shift_mm_per_s": null, "quadrupole_splitting_mm_per_s": -0.99, "Vzz_1e21_V_per_m2": -9.36, "asymmetry": 0, "Vzz_axis": "along c (along its bonds to Au and Sc)"}, "Au3": {"isomer_shift_mm_per_s": null, "quadrupole_splitting_mm_per_s": -1.74, "Vzz_1e21_V_per_m2": -16.4, "asymmetry": 0, "Vzz_axis": "along c (along its bonds to Au and Sc)"}}}, "ground_state": {"method": "r²SCAN", "program": "dft", "energy_above_hull_meV_per_atom": 2, "magnetic_order": "none"}, "notes_on_the_results": {"notes": ["The parameters are for atoms at rest. Velocities are for the γ ray of 77.3 keV. The splitting has the sign of eQVzz, for the ground level's tabulated quadrupole moment Q of +547 mb (Stone, IAEA, INDC(NDS)-0833, 2021). A site's number counts its element's sites in the structure's order.", "At Au1 the isomer shift comes out as +4.89 mm/s.", "At Au2 the isomer shift comes out as +4.59 mm/s.", "At Au3 the isomer shift comes out as +4.43 mm/s.", "By Löwdin's projections in the DFT code, Au1's d orbitals hold 9.62 electrons, and dxy + dx²−y² − (dxz + dyz)/2 − dz² is +0.01, with z along the axis of Vzz; Au2's d orbitals hold 9.63 electrons, and dxy + dx²−y² − (dxz + dyz)/2 − dz² is +0.04, with z along the axis of Vzz; Au3's d orbitals hold 9.63 electrons, and dxy + dx²−y² − (dxz + dyz)/2 − dz² is +0.02, with z along the axis of Vzz. These counts move charge from anions to cations, so they compare only between sites with like neighbours, and to about 0.03 electron. A positive imbalance makes Vzz more positive, but uneven p orbitals, which aren't counted, often outweigh it.", "The isomer shift is against a source in Pt, from the density at the nucleus by a straight line that is fitted to the measured shifts of 12 sites. It misses those by nearly a fifth of their range, so the shift isn't given as a value."]}, "run_times": {"this_property": ["r²SCAN single point with electric field gradients (6 atoms, 3,888 k-points): 2.1 min on 4 vCPUs (Intel Xeon).", "r²SCAN single point with electric field gradients on a coarser k-mesh as a check (6 atoms, 1,690 k-points): 26 s on 4 vCPUs (Intel Xeon).", "r²SCAN single point (6 atoms, 784 k-points): 25 s on 4 vCPUs (AMD EPYC).", "Together these used 12 vCPU-minutes."]}}